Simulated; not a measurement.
{"formula": "Tb3NS3", "space_group": "Pnma", "property": "electric field gradients and quadrupole couplings", "method": {"name": "r²SCAN", "program": "our DFT code", "known_error": "In our tests on 74 crystals, 83 quadrupole couplings of various elements lay typically 10% from the measured ones, and within 25% four times in five, though small ones can be far off."}, "notes": ["The gradients are for atoms at rest. Vzz is the tensor's principal value of largest size. A coupling is the size of eQVzz/h, for the isotope's tabulated quadrupole moment Q (Stone, IAEA, INDC(NDS)-0833, 2021). A site's number counts its element's sites in the structure's order.", "Any hyperfine field from the 4f moments of Tb is left out.", "The remaining notes are on the crystal's structure and ground state.", "Tb is calculated as trivalent, with its 4f electrons held in the core, so their moment and levels are left out. Its PAW file is pslibrary's, regenerated with an added f projector that was set by agreement with VASP.", "The gap in r²SCAN is typically 20 to 30% too narrow, by our tests."], "caution": "Some of these results are doubtful; see the notes after them.", "values": {"sites": {"Tb1": {"Vzz_1e21_V_per_m2": null}, "Tb2": {"Vzz_1e21_V_per_m2": null}, "Tb3": {"Vzz_1e21_V_per_m2": null}, "N": {"Vzz_1e21_V_per_m2": 1.1, "asymmetry": 0.78, "Vzz_axis": "towards a neighbouring Tb", "isotope": "14N", "quadrupole_coupling_size_MHz": 0.544, "highest_NQR_line_MHz": 0.514}, "S1": {"Vzz_1e21_V_per_m2": 0.48, "asymmetry": 0.04, "isotope": "33S", "quadrupole_coupling_size_MHz": 0.804, "highest_NQR_line_MHz": 0.402}, "S2": {"Vzz_1e21_V_per_m2": -2.34, "asymmetry": 0.12, "isotope": "33S", "quadrupole_coupling_size_MHz": 3.93, "highest_NQR_line_MHz": 1.97}, "S3": {"Vzz_1e21_V_per_m2": -2.22, "asymmetry": 0.27, "isotope": "33S", "quadrupole_coupling_size_MHz": 3.73, "highest_NQR_line_MHz": 1.89}}}, "structure": {"cell": {"a": 11.979, "b": 3.843, "c": 12.904}, "sites": [["Tb", "4c", 0.048, 0.25, 0.1434], ["Tb", "4c", 0.0668, 0.25, 0.6317], ["Tb", "4c", 0.2115, 0.25, 0.86], ["N", "4c", 0.0349, 0.25, 0.7982], ["S", "4c", 0.0931, 0.25, 0.4], ["S", "4c", 0.2759, 0.25, 0.1919], ["S", "4c", 0.3671, 0.25, 0.4908]], "relaxed_in": "r²SCAN", "starting_structure": "a calculated one from the Materials Project"}, "ground_state": {"method": "r²SCAN", "program": "our DFT code", "energy_above_hull_meV_per_atom": 3, "magnetic_order_without_4f_moments": "none"}, "notes_on_the_results": {"notes": ["In 10²¹ V/m², Vzz comes out as +19.1 (asymmetry 0.87) at Tb1, −14.0 (asymmetry 0.11) at Tb2 and −7.07 (asymmetry 0.90) at Tb3. That isn't given as a value, since the 4f electrons are frozen as a round shell, which leaves out their own gradient.", "By Löwdin's projections, N's p orbital along the axis of Vzz holds 1.38 electrons, and the two across it 1.41 each on average. These counts move charge from anions to cations, so they compare only between sites with like neighbours, and to about 0.03 electron. In our tests an imbalance of under 0.2 electron followed the gradient poorly.", "Where the asymmetry is near 1, Vzz's sign and axis say little.", "The remaining notes are on the crystal's structure and ground state.", "Learned potentials relaxed some other structures of this formula and put them higher, and DFT didn't calculate them, so one may still be lower."]}, "run_times": {"this_property": ["Our DFT code, r²SCAN single point with electric field gradients (28 atoms, 84 k-points): 13 s on 16 vCPUs (AMD EPYC).", "Our DFT code, r²SCAN single point (28 atoms, 84 k-points): 32 s on 16 vCPUs (AMD EPYC).", "Together these used 12 vCPU-minutes."]}}